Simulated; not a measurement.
{"series": "A molecule breaks one of a surface atom's bonds (the etchant: HBr; the proton's relay: none; the atom's end groups: F; the atom's bonds to the solid: 3; the kind of bond: one to the solid)", "what_changes": "the surface and its site", "about": "These values are gathered from the members' own records, and the series may have further members that aren't given here. A pair of members is compared in the methods that have both. The methods disagree on it if two put it in opposite orders, each by more than any stated margin, and it's otherwise too close to tell if one is within that margin. Signs are counted likewise. A percentage is null where the mean size is within the margin. Agreement between methods doesn't show that they're right.", "quantities": [{"quantity": "the barrier from the lowest earlier minimum on the surface to the saddle, in eV", "methods_and_checks": ["Plane-wave PAW DFT on slabs in VASP 6.6.1, with no zero-point terms. A learned potential proposed the structures, r²SCAN+rVV10 converged them, and any other method is a single point on those. Where 17 saddles from the same search were set against experiments, mostly for small molecules on silicon and metals, r²SCAN+rVV10's energy from the gas was off by 0.38 eV on average (70% of their mean size), and too low in 16. Against seven measured activation energies of eliminations from silanes, halodisilanes and germanes in the gas, r²SCAN+rVV10 with zero-point terms was off by 0.18 eV on average (8%), and missed our mark on the changes between like reactions (0.28 eV off, or about 100% of their mean size). On those molecules ωB97M-V (7%) and CCSD(T) (5%) met our marks. The highest step of one atom's removal didn't predict the measured activation energies of eight whole etches of Si and SiO₂, and missed our mark. Three of those, all by halogens or their atoms, had a stage for which no path to a stable product was found, and the other five were off by 0.8 eV on average (about 80%). These checks, and any counts of repeated searches, are from calculations in our DFT code, another code. The quickest 26 of 28 steps that were searched afresh in both codes had the same sort of outcome, though in one a search found only a part of the path. Their r²SCAN+rVV10 barriers and other energies differed by a mean 0.018 eV (under 2%), and by at most 0.05 eV but for two reaction energies (0.13 and 0.28 eV), whose searches probably found different products. The other 2 weren't compared. RPBE has no dispersion term, so can put a state that dispersion binds, as it does a large adsorbed molecule, far too high. The methods' agreement is therefore also counted without it. A value “on a cluster” is a hybrid's on the slab, corrected to the named method on a cluster that is cut from it, and so isn't independent of that hybrid's."], "members": [{"member": "amorphous SiO₂ with 4.1 OH per nm²; site 1; (*O)₃SiF; bond to *O (a back bond)", "note": "Its own record lists a doubt. It counts from a form of the surface 0.25 eV below the prepared one.", "r²SCAN+rVV10": 1.28, "CCSD(T) on a cluster": 1.49, "HSE06-D3(BJ)": 1.31, "rev-vdW-DF2": 1.18, "RPBE": 1.12, "ωB97M-V on a cluster": 1.33}, {"member": "α-cristobalite SiO₂(101) with 4.9 single silanols per nm²; site 1; (*O)₃SiF; bond to *O (a back bond)", "r²SCAN+rVV10": 1.52, "HSE06-D3(BJ)": 1.51, "rev-vdW-DF2": 1.46, "RPBE": 1.55}], "agreement": {"margin": 0.03, "all methods but CCSD(T) on a cluster and RPBE and ωB97M-V on a cluster": {"on_each_member's_sign": {"agree": 2, "disagree": 0}, "on_each_pair's_order": {"agree": 1, "disagree": 0}}, "all methods": {"on_each_member's_sign": {"agree": 2, "disagree": 0}, "on_each_pair's_order": {"agree": 1, "disagree": 0}}, "HSE06-D3(BJ) against r²SCAN+rVV10": {"on_each_member's_sign": {"agree": 2, "disagree": 0}, "on_each_pair's_order": {"agree": 1, "disagree": 0}, "mean_difference": 0.01, "mean_absolute_difference_as_percent_of_the_mean_size": 1.4, "mean_absolute_difference_in_changes_between_members_as_percent_of_their_mean_size": 16.7}, "rev-vdW-DF2 against r²SCAN+rVV10": {"on_each_member's_sign": {"agree": 2, "disagree": 0}, "on_each_pair's_order": {"agree": 1, "disagree": 0}, "mean_difference": -0.08, "mean_absolute_difference_as_percent_of_the_mean_size": 5.7, "mean_absolute_difference_in_changes_between_members_as_percent_of_their_mean_size": 16.7}, "RPBE against r²SCAN+rVV10": {"on_each_member's_sign": {"agree": 2, "disagree": 0}, "on_each_pair's_order": {"agree": 1, "disagree": 0}, "mean_difference": -0.065, "mean_absolute_difference_as_percent_of_the_mean_size": 6.8, "mean_absolute_difference_in_changes_between_members_as_percent_of_their_mean_size": 79.2}}}, {"quantity": "the largest rise on the whole way from the reactants to the products, any desorption included, in eV", "methods_and_checks": ["Plane-wave PAW DFT on slabs in VASP 6.6.1, with no zero-point terms. A learned potential proposed the structures, r²SCAN+rVV10 converged them, and any other method is a single point on those. Where 17 saddles from the same search were set against experiments, mostly for small molecules on silicon and metals, r²SCAN+rVV10's energy from the gas was off by 0.38 eV on average (70% of their mean size), and too low in 16. Against seven measured activation energies of eliminations from silanes, halodisilanes and germanes in the gas, r²SCAN+rVV10 with zero-point terms was off by 0.18 eV on average (8%), and missed our mark on the changes between like reactions (0.28 eV off, or about 100% of their mean size). On those molecules ωB97M-V (7%) and CCSD(T) (5%) met our marks. The highest step of one atom's removal didn't predict the measured activation energies of eight whole etches of Si and SiO₂, and missed our mark. Three of those, all by halogens or their atoms, had a stage for which no path to a stable product was found, and the other five were off by 0.8 eV on average (about 80%). These checks, and any counts of repeated searches, are from calculations in our DFT code, another code. The quickest 26 of 28 steps that were searched afresh in both codes had the same sort of outcome, though in one a search found only a part of the path. Their r²SCAN+rVV10 barriers and other energies differed by a mean 0.018 eV (under 2%), and by at most 0.05 eV but for two reaction energies (0.13 and 0.28 eV), whose searches probably found different products. The other 2 weren't compared. RPBE has no dispersion term, so can put a state that dispersion binds, as it does a large adsorbed molecule, far too high. The methods' agreement is therefore also counted without it. A value “on a cluster” is a hybrid's on the slab, corrected to the named method on a cluster that is cut from it, and so isn't independent of that hybrid's."], "members": [{"member": "amorphous SiO₂ with 4.1 OH per nm²; site 1; (*O)₃SiF; bond to *O (a back bond)", "note": "Its own record lists a doubt. It counts from a form of the surface 0.25 eV below the prepared one.", "r²SCAN+rVV10": 1.28, "CCSD(T) on a cluster": 1.49, "HSE06-D3(BJ)": 1.31, "rev-vdW-DF2": 1.18, "RPBE": 1.34, "ωB97M-V on a cluster": 1.33}, {"member": "α-cristobalite SiO₂(101) with 4.9 single silanols per nm²; site 1; (*O)₃SiF; bond to *O (a back bond)", "r²SCAN+rVV10": 1.52, "HSE06-D3(BJ)": 1.51, "rev-vdW-DF2": 1.46, "RPBE": 1.55}], "agreement": {"margin": 0.03, "all methods but CCSD(T) on a cluster and RPBE and ωB97M-V on a cluster": {"on_each_member's_sign": {"agree": 2, "disagree": 0}, "on_each_pair's_order": {"agree": 1, "disagree": 0}}, "all methods": {"on_each_member's_sign": {"agree": 2, "disagree": 0}, "on_each_pair's_order": {"agree": 1, "disagree": 0}}, "HSE06-D3(BJ) against r²SCAN+rVV10": {"on_each_member's_sign": {"agree": 2, "disagree": 0}, "on_each_pair's_order": {"agree": 1, "disagree": 0}, "mean_difference": 0.01, "mean_absolute_difference_as_percent_of_the_mean_size": 1.4, "mean_absolute_difference_in_changes_between_members_as_percent_of_their_mean_size": 16.7}, "rev-vdW-DF2 against r²SCAN+rVV10": {"on_each_member's_sign": {"agree": 2, "disagree": 0}, "on_each_pair's_order": {"agree": 1, "disagree": 0}, "mean_difference": -0.08, "mean_absolute_difference_as_percent_of_the_mean_size": 5.7, "mean_absolute_difference_in_changes_between_members_as_percent_of_their_mean_size": 16.7}, "RPBE against r²SCAN+rVV10": {"on_each_member's_sign": {"agree": 2, "disagree": 0}, "on_each_pair's_order": {"agree": 1, "disagree": 0}, "mean_difference": 0.045, "mean_absolute_difference_as_percent_of_the_mean_size": 3.2, "mean_absolute_difference_in_changes_between_members_as_percent_of_their_mean_size": 12.5}}}, {"quantity": "the saddle's energy from the gas, in eV", "methods_and_checks": ["Plane-wave PAW DFT on slabs in VASP 6.6.1, with no zero-point terms. A learned potential proposed the structures, r²SCAN+rVV10 converged them, and any other method is a single point on those. Where 17 saddles from the same search were set against experiments, mostly for small molecules on silicon and metals, r²SCAN+rVV10's energy from the gas was off by 0.38 eV on average (70% of their mean size), and too low in 16. Against seven measured activation energies of eliminations from silanes, halodisilanes and germanes in the gas, r²SCAN+rVV10 with zero-point terms was off by 0.18 eV on average (8%), and missed our mark on the changes between like reactions (0.28 eV off, or about 100% of their mean size). On those molecules ωB97M-V (7%) and CCSD(T) (5%) met our marks. The highest step of one atom's removal didn't predict the measured activation energies of eight whole etches of Si and SiO₂, and missed our mark. Three of those, all by halogens or their atoms, had a stage for which no path to a stable product was found, and the other five were off by 0.8 eV on average (about 80%). These checks, and any counts of repeated searches, are from calculations in our DFT code, another code. The quickest 26 of 28 steps that were searched afresh in both codes had the same sort of outcome, though in one a search found only a part of the path. Their r²SCAN+rVV10 barriers and other energies differed by a mean 0.018 eV (under 2%), and by at most 0.05 eV but for two reaction energies (0.13 and 0.28 eV), whose searches probably found different products. The other 2 weren't compared. RPBE has no dispersion term, so can put a state that dispersion binds, as it does a large adsorbed molecule, far too high. The methods' agreement is therefore also counted without it. A value “on a cluster” is a hybrid's on the slab, corrected to the named method on a cluster that is cut from it, and so isn't independent of that hybrid's."], "members": [{"member": "amorphous SiO₂ with 4.1 OH per nm²; site 1; (*O)₃SiF; bond to *O (a back bond)", "note": "Its own record lists a doubt. It counts from a form of the surface 0.25 eV below the prepared one.", "r²SCAN+rVV10": 0.99, "CCSD(T) on a cluster": 1.17, "HSE06-D3(BJ)": 0.97, "rev-vdW-DF2": 0.91, "RPBE": 1.34, "ωB97M-V on a cluster": 1.01}, {"member": "α-cristobalite SiO₂(101) with 4.9 single silanols per nm²; site 1; (*O)₃SiF; bond to *O (a back bond)", "r²SCAN+rVV10": 1.05, "CCSD(T) on a cluster": 1.24, "HSE06-D3(BJ)": 1.02, "rev-vdW-DF2": 1.0, "RPBE": 1.43, "ωB97M-V on a cluster": 1.1}], "agreement": {"margin": 0.03, "all methods but CCSD(T) on a cluster and RPBE and ωB97M-V on a cluster": {"on_each_member's_sign": {"agree": 2, "disagree": 0}, "on_each_pair's_order": {"agree": 1, "disagree": 0}}, "all methods": {"on_each_member's_sign": {"agree": 2, "disagree": 0}, "on_each_pair's_order": {"agree": 1, "disagree": 0}}, "HSE06-D3(BJ) against r²SCAN+rVV10": {"on_each_member's_sign": {"agree": 2, "disagree": 0}, "on_each_pair's_order": {"agree": 1, "disagree": 0}, "mean_difference": -0.025, "mean_absolute_difference_as_percent_of_the_mean_size": 2.5, "mean_absolute_difference_in_changes_between_members_as_percent_of_their_mean_size": 16.7}, "rev-vdW-DF2 against r²SCAN+rVV10": {"on_each_member's_sign": {"agree": 2, "disagree": 0}, "on_each_pair's_order": {"agree": 1, "disagree": 0}, "mean_difference": -0.065, "mean_absolute_difference_as_percent_of_the_mean_size": 6.4, "mean_absolute_difference_in_changes_between_members_as_percent_of_their_mean_size": 50.0}, "CCSD(T) on a cluster against r²SCAN+rVV10": {"on_each_member's_sign": {"agree": 2, "disagree": 0}, "on_each_pair's_order": {"agree": 1, "disagree": 0}, "mean_difference": 0.185, "mean_absolute_difference_as_percent_of_the_mean_size": 18.1, "mean_absolute_difference_in_changes_between_members_as_percent_of_their_mean_size": 16.7}, "RPBE against r²SCAN+rVV10": {"on_each_member's_sign": {"agree": 2, "disagree": 0}, "on_each_pair's_order": {"agree": 1, "disagree": 0}, "mean_difference": 0.365, "mean_absolute_difference_as_percent_of_the_mean_size": 35.8, "mean_absolute_difference_in_changes_between_members_as_percent_of_their_mean_size": 50.0}, "ωB97M-V on a cluster against r²SCAN+rVV10": {"on_each_member's_sign": {"agree": 2, "disagree": 0}, "on_each_pair's_order": {"agree": 1, "disagree": 0}, "mean_difference": 0.035, "mean_absolute_difference_as_percent_of_the_mean_size": 3.4, "mean_absolute_difference_in_changes_between_members_as_percent_of_their_mean_size": 50.0}}}, {"quantity": "the adsorption energy, in eV", "methods_and_checks": ["Plane-wave PAW DFT on slabs in VASP 6.6.1, with no zero-point terms. A learned potential proposed the structures, r²SCAN+rVV10 converged them, and any other method is a single point on those. Where 17 saddles from the same search were set against experiments, mostly for small molecules on silicon and metals, r²SCAN+rVV10's energy from the gas was off by 0.38 eV on average (70% of their mean size), and too low in 16. Against seven measured activation energies of eliminations from silanes, halodisilanes and germanes in the gas, r²SCAN+rVV10 with zero-point terms was off by 0.18 eV on average (8%), and missed our mark on the changes between like reactions (0.28 eV off, or about 100% of their mean size). On those molecules ωB97M-V (7%) and CCSD(T) (5%) met our marks. The highest step of one atom's removal didn't predict the measured activation energies of eight whole etches of Si and SiO₂, and missed our mark. Three of those, all by halogens or their atoms, had a stage for which no path to a stable product was found, and the other five were off by 0.8 eV on average (about 80%). These checks, and any counts of repeated searches, are from calculations in our DFT code, another code. The quickest 26 of 28 steps that were searched afresh in both codes had the same sort of outcome, though in one a search found only a part of the path. Their r²SCAN+rVV10 barriers and other energies differed by a mean 0.018 eV (under 2%), and by at most 0.05 eV but for two reaction energies (0.13 and 0.28 eV), whose searches probably found different products. The other 2 weren't compared. RPBE has no dispersion term, so can put a state that dispersion binds, as it does a large adsorbed molecule, far too high. The methods' agreement is therefore also counted without it. A value “on a cluster” is a hybrid's on the slab, corrected to the named method on a cluster that is cut from it, and so isn't independent of that hybrid's."], "members": [{"member": "amorphous SiO₂ with 4.1 OH per nm²; site 1; (*O)₃SiF; bond to *O (a back bond)", "note": "Its own record lists a doubt. It counts from a form of the surface 0.25 eV below the prepared one.", "r²SCAN+rVV10": -0.29, "CCSD(T) on a cluster": -0.32, "HSE06-D3(BJ)": -0.35, "rev-vdW-DF2": -0.28, "RPBE": 0.21, "ωB97M-V on a cluster": -0.32}, {"member": "α-cristobalite SiO₂(101) with 4.9 single silanols per nm²; site 1; (*O)₃SiF; bond to *O (a back bond)", "r²SCAN+rVV10": -0.47, "HSE06-D3(BJ)": -0.49, "rev-vdW-DF2": -0.46, "RPBE": -0.13}], "agreement": {"margin": 0.03, "all methods but CCSD(T) on a cluster and RPBE and ωB97M-V on a cluster": {"on_each_member's_sign": {"agree": 2, "disagree": 0}, "on_each_pair's_order": {"agree": 1, "disagree": 0}}, "all methods": {"on_each_member's_sign": {"agree": 1, "disagree": 1}, "on_each_pair's_order": {"agree": 1, "disagree": 0}}, "HSE06-D3(BJ) against r²SCAN+rVV10": {"on_each_member's_sign": {"agree": 2, "disagree": 0}, "on_each_pair's_order": {"agree": 1, "disagree": 0}, "mean_difference": -0.04, "mean_absolute_difference_as_percent_of_the_mean_size": 10.5, "mean_absolute_difference_in_changes_between_members_as_percent_of_their_mean_size": 22.2}, "rev-vdW-DF2 against r²SCAN+rVV10": {"on_each_member's_sign": {"agree": 2, "disagree": 0}, "on_each_pair's_order": {"agree": 1, "disagree": 0}, "mean_difference": 0.01, "mean_absolute_difference_as_percent_of_the_mean_size": 2.6, "mean_absolute_difference_in_changes_between_members_as_percent_of_their_mean_size": 0.0}, "RPBE against r²SCAN+rVV10": {"on_each_member's_sign": {"agree": 1, "disagree": 1}, "on_each_pair's_order": {"agree": 1, "disagree": 0}, "mean_difference": 0.42, "mean_absolute_difference_as_percent_of_the_mean_size": 110.5, "mean_absolute_difference_in_changes_between_members_as_percent_of_their_mean_size": 88.9}}}, {"quantity": "the reaction energy, in eV", "methods_and_checks": ["Plane-wave PAW DFT on slabs in VASP 6.6.1, with no zero-point terms. A learned potential proposed the structures, r²SCAN+rVV10 converged them, and any other method is a single point on those. Where 17 saddles from the same search were set against experiments, mostly for small molecules on silicon and metals, r²SCAN+rVV10's energy from the gas was off by 0.38 eV on average (70% of their mean size), and too low in 16. Against seven measured activation energies of eliminations from silanes, halodisilanes and germanes in the gas, r²SCAN+rVV10 with zero-point terms was off by 0.18 eV on average (8%), and missed our mark on the changes between like reactions (0.28 eV off, or about 100% of their mean size). On those molecules ωB97M-V (7%) and CCSD(T) (5%) met our marks. The highest step of one atom's removal didn't predict the measured activation energies of eight whole etches of Si and SiO₂, and missed our mark. Three of those, all by halogens or their atoms, had a stage for which no path to a stable product was found, and the other five were off by 0.8 eV on average (about 80%). These checks, and any counts of repeated searches, are from calculations in our DFT code, another code. The quickest 26 of 28 steps that were searched afresh in both codes had the same sort of outcome, though in one a search found only a part of the path. Their r²SCAN+rVV10 barriers and other energies differed by a mean 0.018 eV (under 2%), and by at most 0.05 eV but for two reaction energies (0.13 and 0.28 eV), whose searches probably found different products. The other 2 weren't compared. RPBE has no dispersion term, so can put a state that dispersion binds, as it does a large adsorbed molecule, far too high. The methods' agreement is therefore also counted without it. A value “on a cluster” is a hybrid's on the slab, corrected to the named method on a cluster that is cut from it, and so isn't independent of that hybrid's."], "members": [{"member": "amorphous SiO₂ with 4.1 OH per nm²; site 1; (*O)₃SiF; bond to *O (a back bond)", "note": "Its own record lists a doubt. It counts from a form of the surface 0.25 eV below the prepared one. It's to the lowest product found. The path's own is -0.62 eV in r²SCAN+rVV10. ", "r²SCAN+rVV10": -0.76, "HSE06-D3(BJ)": -0.81, "rev-vdW-DF2": -0.76, "RPBE": -0.77}, {"member": "α-cristobalite SiO₂(101) with 4.9 single silanols per nm²; site 1; (*O)₃SiF; bond to *O (a back bond)", "note": "It's to the lowest product found, which is at another bond or site than the path. The path's own is +0.83 eV in r²SCAN+rVV10.", "r²SCAN+rVV10": 0.14, "HSE06-D3(BJ)": 0.13, "rev-vdW-DF2": 0.15, "RPBE": 0.65}], "agreement": {"margin": 0.03, "all methods but RPBE": {"on_each_member's_sign": {"agree": 2, "disagree": 0}, "on_each_pair's_order": {"agree": 1, "disagree": 0}}, "all methods": {"on_each_member's_sign": {"agree": 2, "disagree": 0}, "on_each_pair's_order": {"agree": 1, "disagree": 0}}, "HSE06-D3(BJ) against r²SCAN+rVV10": {"on_each_member's_sign": {"agree": 2, "disagree": 0}, "on_each_pair's_order": {"agree": 1, "disagree": 0}, "mean_difference": -0.03, "mean_absolute_difference_as_percent_of_the_mean_size": 6.7, "mean_absolute_difference_in_changes_between_members_as_percent_of_their_mean_size": 4.4}, "rev-vdW-DF2 against r²SCAN+rVV10": {"on_each_member's_sign": {"agree": 2, "disagree": 0}, "on_each_pair's_order": {"agree": 1, "disagree": 0}, "mean_difference": 0.005, "mean_absolute_difference_as_percent_of_the_mean_size": 1.1, "mean_absolute_difference_in_changes_between_members_as_percent_of_their_mean_size": 1.1}, "RPBE against r²SCAN+rVV10": {"on_each_member's_sign": {"agree": 2, "disagree": 0}, "on_each_pair's_order": {"agree": 1, "disagree": 0}, "mean_difference": 0.25, "mean_absolute_difference_as_percent_of_the_mean_size": 57.8, "mean_absolute_difference_in_changes_between_members_as_percent_of_their_mean_size": 57.8}}}]}